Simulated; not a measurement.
{"formula": "Ca3InP3", "space_group": "Pnma", "property": "point defect", "of": {"defect": "Sn on In's site"}, "method": {"name": "r²SCAN supercell at one k-point, searched from several starting structures in PBEsol, corrected for its size, and set against HSE06's band edges", "program": "VASP 6.6.1, with our DFT code for the band edges and the permittivity, and pydefect 0.10.1 for the correction"}, "notes": ["Charges from +1 to −1 were calculated, in a supercell of 84 atoms whose images lie 12.1 Å apart. There, at one mean-value k-point, away from Γ, VASP relaxed eleven defect structures with PBEsol, and then, with r²SCAN, the best at each charge that the defect held. A relaxation stops, often at its first step in the second functional, once it is predicted to gain under 4 meV more in the first or 8 meV in the second, and that gain is counted. One that runs out of steps may have up to 50 meV left. The size correction (after Kumagai and Oba) uses a static permittivity of 16 to 22 by axis.", "Only the nearest neighbours are listed, so longer bonds may be left out.", "The remaining notes are on the crystal's structure and ground state.", "The gap in r²SCAN is typically 20 to 30% too narrow, by our tests."], "caution": "Some of these results are doubtful; see the notes after them.", "values": {"host_band_gap_eV": 1.68, "stable_charges": null, "transition_levels": [{"charges": "+1/0", "above_valence_band_eV": null, "below_conduction_band_eV": null}, {"charges": "0/-1", "above_valence_band_eV": null, "below_conduction_band_eV": null}], "formation_energy_with_fermi_level_at_valence_band_top_eV": {"+1": -0.39, "0": null, "-1": 2.28}, "formation_energy_with_fermi_level_in_mid_gap_eV": null, "growth_for_these_energies": {"favours_the_defect": "most", "chemical_potentials_from_elements_at_0_K_eV": {"Sn": 0.0, "In": -0.45}, "in_equilibrium_with": ["solid CaP from the Materials Project", "solid CaSnP (structure by analogy)"]}, "unpaired_electrons": {"+1": 0, "0": 1, "-1": 0}}, "structure": {"cell": {"a": 12.064, "b": 4.145, "c": 13.512}, "sites": [["Ca", "4c", 0.0665, 0.25, 0.1016], ["Ca", "4c", 0.2698, 0.25, 0.2896], ["Ca", "4c", 0.3471, 0.25, 0.0053], ["In", "4c", 0.0508, 0.25, 0.7], ["P", "4c", 0.0511, 0.25, 0.367], ["P", "4c", 0.1028, 0.25, 0.8865], ["P", "4c", 0.2526, 0.25, 0.6287]], "relaxed_in": "r²SCAN", "starting_structure": "a calculated one from the Materials Project"}, "ground_state": {"method": "r²SCAN", "program": "our DFT code", "energy_above_hull_meV_per_atom": 0, "magnetic_order": "none"}, "notes_on_the_results": {"notes": ["Aligned by the mean electrostatic potential, HSE06's valence-band top lies 0.25 eV below r²SCAN's, and its conduction-band bottom 0.11 eV above r²SCAN's, whose gap is 1.31 eV with the supercell's settings. Unless it is said below, a deep level stays put while those edges move, so its depth changes by that edge's shift.", "The charges' crossing (+1/−1) lies 1.33 eV above the valence-band top.", "At a charge of +1, it has 4 P at 2.53 Å, where In had 4 P at 2.57 to 2.62 Å. At a charge of −1, it has 4 P at 2.73 to 3.00 Å and 2 Ca at 3.31 Å, where In had 4 P at 2.57 to 2.62 Å and 2 Ca at 3.23 Å, and lies 0.3 Å off the site. At a charge of 0 the defect has the localised electron. 32% of its orbital is on one Sn, with 40% in all on three P nearby. The Sn's 4 bonds to P, of 2.53 Å, lengthen by between 0.10 and 0.17 Å.", "The following capture's numbers are only for information, and aren't settled, since the energy of one of its two charges isn't. At a charge of 0 the defect can capture a hole from the valence-band top, which frees 1.19 eV. The atoms then move, by 2.6 amu^½ Å in mass-weighted distance, and give 0.46 eV to phonons, so the emission peaks at 0.73 eV. Of that relaxation, 0.09 eV is the correction for the cell's size, mostly for the ions' polarisation beyond it. The motion and its forces are only those within the cell. By the forces that set off that motion, the phonons' mean energy is 29 meV, and so the Huang–Rhys factor is 16. That makes the band 0.27 eV wide at half its height in the cold, and 0.38 eV at 300 K. The two states' parabolas cross 0.29 eV up, which is the classical barrier to capture without light. Any error in HSE06's gap passes into these energies.", "At a charge of 0 the electron is loosely trapped. In our tests such ones came out up to 1.1 eV deeper than in HSE06, so that charge's energy and levels aren't settled. That charge may be the lowest in mid-gap, so the energy there isn't settled.", "These numbers aren't settled, and are only for information. The charges that came out stable are +1, 0 and −1. With the Fermi level at the valence-band top, the formation energy came out at 0.80 eV at a charge of 0. A localised carrier's energy is from an orbital of the distorted cell without it, and moves with its band edge from r²SCAN to HSE06. Counted from the valence-band top, the runs put the level (+1/0) at 1.19 eV and the level (0/−1) at 1.48 eV. In mid-gap the formation energy came out at 0.45 eV.", "With the Fermi level less than 0.39 eV above the valence-band top its energy is below zero, so it would form until it had pushed the Fermi level back."], "on_the_method": {"known_error": "Twenty donors' levels were 0.15 eV from measured ones on average, but the seven deeper than 0.1 eV were 0.4 off and the worst 1.4; formation energies were 0.5 eV off for Schottky and Frenkel pairs, nearly all in halides, and a like calculation of neutral oxygen vacancies was 0.8 eV off."}}, "run_times": {"this_property": ["Our DFT code, r²SCAN single point (28 atoms, 20 k-points): 23 s on 4 vCPUs (Intel Xeon 6975P-C).", "Our DFT code, HSE06 single point with band energies (28 atoms, 12 k-points, bands at 1 k-point): 2.0 min on 32 vCPUs (Intel Xeon).", "Our DFT code, r²SCAN single point with band energies (28 atoms, 32 k-points, bands at 4 k-points): 13 s on 16 vCPUs (Intel Xeon).", "Our DFT code, r²SCAN DFPT Γ-point phonons, permittivity and Born charges with their ground state (28 atoms, 40 k-points, 176-point k-mesh for the density and further k-points of its own for the field's response): 7.5 min on 16 vCPUs (AMD EPYC).", "pydefect, finite-size charge corrections, 18 runs: 2 to 5 s each on 4 vCPUs (AMD EPYC), summing to 54 s.", "Its runs, timed or not, include those on the perfect crystal, and any on an element, but not those behind its hull of competing phases."]}}